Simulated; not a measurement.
{"formula": "Sr2GaSbO6", "space_group": "Fm-3m", "property": "elastic stiffness", "method": {"name": "r²SCAN, from the stresses under strains of about 1% with the atoms relaxed, at 0 K", "program": "dft", "known_error": "In our tests of r²SCAN on semiconductors and insulators without moments, the bulk modulus was typically 6% from the measured one (167 crystals), and the shear modulus 4%, mostly too high (57)."}, "notes": ["The constants are the independent ones, in Voigt's notation.", "The first three moduli are a polycrystal's, as Hill's means of Reuss's and Voigt's bounds, and they give the sound speeds and the Debye temperature. The hydrostatic bulk modulus is a single crystal's, in the limit of zero pressure. The minimum conductivity is Cahill's estimate of what vibrations alone would carry in the same solid fully disordered, at high temperature, and isn't the crystal's.", "An elastically stable crystal can still have unstable vibrations.", "The values leave out spin–orbit coupling.", "The remaining notes are on the crystal's structure and ground state.", "A real form can lie above another if it is made at high pressure or temperature. DFT can also misrank two forms, as r²SCAN puts rutile above anatase, and hcp Co above bcc.", "The gap in r²SCAN is typically 20 to 30% too narrow, by our tests."], "caution": "The crystal's structure or ground state is in some doubt; see the notes after the results.", "values": {"bulk_modulus_GPa": 171, "shear_modulus_GPa": 105, "young_modulus_GPa": 261, "poisson_ratio": 0.25, "elastically_stable": true, "elastic_constants_GPa": {"C11": 289, "C12": 113, "C44": 117}, "density_g_per_cm3": 6.29, "hydrostatic_bulk_modulus_GPa": 171, "bulk_modulus_bounds_GPa": [171, 171], "shear_modulus_bounds_GPa": [104, 106], "universal_anisotropy_index": 0.1, "bulk_over_shear_modulus": 1.64, "young_moduli_along_x_y_z_GPa": [226, 226, 226], "linear_compressibilities_along_x_y_z_per_TPa": [1.95, 1.95, 1.95], "longitudinal_sound_speed_km_per_s": 7.03, "transverse_sound_speed_km_per_s": 4.08, "mean_sound_speed_km_per_s": 4.52, "debye_temperature_K": 585, "minimum_lattice_thermal_conductivity_W_per_m_K": 1.6}, "measured": ["Measured on Sr2GaSbO6 (tetragonal, I4/m): density 6.22 g/cm³."], "structure": {"cell": {"a": 7.875}, "sites": [["Sr", "8c", 0.25, 0.25, 0.25], ["Ga", "4a", 0, 0, 0], ["Sb", "4b", 0.5, 0.5, 0.5], ["O", "24e", 0.2501, 0, 0]], "relaxed_in": "r²SCAN", "starting_structure": "a calculated one from the Materials Project"}, "ground_state": {"method": "r²SCAN", "program": "dft", "energy_above_hull_meV_per_atom": 6, "magnetic_order": "none"}, "notes_on_the_results": {"notes": ["The remaining notes are on the crystal's structure and ground state.", "The crystal lies 6 meV per atom above another structure of this formula, one from the Materials Project in space group I4/m."]}, "run_times": {"this_property": ["r²SCAN relaxation in a fixed cell for the elastic constants, 2 runs (10 atoms, 6×6×6 k-mesh, 4 steps): 9 s each on 16 vCPUs (AMD EPYC)."]}}